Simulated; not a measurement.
{"formula": "Mg3BN3", "space_group": "P6_3/mmc", "property": "Seebeck coefficient against doping and temperature", "of": {"carriers": "electrons"}, "method": {"name": "Boltzmann equation at a constant relaxation time, on HSE06's bands with spin–orbit coupling, as our own script fitted them to its levels and r²SCAN's", "program": "The DFT code and BoltzTraP2 26.3.1", "known_error": "In our only tests with gaps over 1 eV in r²SCAN, on three oxides and TiCoSb, whose gaps reach 2.2 eV, it fell short of all 14 measured coefficients, typically by a third. Our checks add no k-points between the lines that a note describes, so a value can occasionally be off by several times what they show, above all where many bands cross near an edge, as in a supercell."}, "notes": ["Each mass is that of one parabolic band with as many electrons and the same conductivity or Seebeck coefficient.", "The values without an axis are for grains of all orientations side by side.", "While one sign of carrier conducts, the coefficient depends on how the relaxation time changes with energy, and not on its length. The second set of values has scattering in proportion to the density of states, which in doped crystals missed measurements by more, nearly always falling short, and sometimes had the wrong sign.", "The highest power factor is sought among the dopings of 10¹⁷ to 10²¹ per cm³ that give the coefficient the carriers' own sign, and leave the Fermi level within 0.5 eV of the gap.", "Doping only moves the Fermi level in the static crystal's bands, which is crude at 10²¹ per cm³. Phonon drag and polarons are left out, and whether the crystal can be so doped or so heated isn't calculated.", "The remaining notes are on the crystal's structure and ground state.", "The gap in r²SCAN is typically 20 to 30% too narrow, by our tests."], "caution": "The crystal's structure or ground state is in some doubt; see the notes after the results.", "values": {"net_doping_per_cm3": [1e+18, 1e+19, 1e+20, 1e+21], "seebeck_coefficient_microvolt_per_K": {"300 K": [-363, -177, -52, null], "600 K": [-454, -260, -97, null], "900 K": [-508, -312, -136, null]}, "seebeck_coefficient_with_scattering_by_density_of_states_microvolt_per_K": {"300 K": [-317, -137, -30, null], "600 K": [-404, -213, -60, null], "900 K": [-455, -260, -88, null]}, "seebeck_coefficient_by_axis_microvolt_per_K": {"a": {"300 K": [-364, -178, -52, null], "600 K": [-455, -261, -100, null], "900 K": [-511, -315, -140, null]}, "c": {"300 K": [-361, -175, -50, null], "600 K": [-450, -256, null, null], "900 K": [-497, -301, null, null]}}, "conductivity_over_relaxation_time_1e18_per_ohm_m_s": {"300 K": [0.078, 0.78, 7.3, null], "600 K": [0.076, 0.75, 7.1, null], "900 K": [0.072, 0.72, 6.8, null]}, "conductivity_over_relaxation_time_by_axis_1e18_per_ohm_m_s": {"a": {"300 K": [0.09, 0.9, 8.5, null], "600 K": [0.088, 0.87, 8.3, null], "900 K": [0.085, 0.85, 8.1, null]}, "c": {"300 K": [0.054, 0.53, 4.9, null], "600 K": [0.051, 0.5, 4.6, null], "900 K": [0.047, 0.47, null, null]}}, "fermi_level_above_the_conduction_band_bottom_eV": {"300 K": [-0.04, 0.03, 0.2, null], "600 K": [-0.14, -0.01, 0.19, null], "900 K": [-0.26, -0.08, 0.17, null]}, "conductivity_mass_in_electron_masses": {"300 K": [0.36, 0.36, 0.39, null], "600 K": [0.37, 0.38, 0.4, null], "900 K": [0.39, 0.39, 0.42, null]}, "seebeck_mass_in_electron_masses": {"300 K": [0.36, 0.36, 0.38, null], "600 K": [0.37, 0.37, 0.38, null], "900 K": [0.37, 0.37, 0.38, null]}, "highest_power_factor_over_relaxation_time_1e10_W_per_m_K2_s": {"300 K": 2.6, "600 K": 7.1, "900 K": 12}, "doping_at_that_power_factor_per_cm3": {"300 K": 2e+19, "600 K": 5e+19, "900 K": 9e+19}, "seebeck_coefficient_at_that_power_factor_microvolt_per_K": {"300 K": -132, "600 K": -134, "900 K": -141}, "gap_of_these_bands_eV": 2.52}, "structure": {"cell": {"a": 3.535, "c": 16.005}, "sites": [["Mg", "2b", 0, 0, 0.25], ["Mg", "4f", "1/3", "2/3", 0.1227], ["B", "2a", 0, 0, 0], ["N", "2c", "1/3", "2/3", 0.25], ["N", "4e", 0, 0, 0.0837]], "relaxed_in": "r²SCAN", "starting_structure": "a measured one from the Crystallography Open Database"}, "ground_state": {"method": "r²SCAN", "program": "dft", "energy_above_hull_meV_per_atom": 16, "magnetic_order": "none"}, "notes_on_the_results": {"notes": ["The bands are r²SCAN's, corrected by a fit to HSE06's own levels at 41 k-points. Near the edges the fit misses a point that is left out of it by about 1 meV, on average.", "The bands have a gap of 2.52 eV, against a gap of 1.82 eV in r²SCAN with spin–orbit coupling.", "The sums count the calculated bands' states within 1.2 eV of the band edges, with BoltzTraP2's limit on the Fermi function's argument (fd._FD_XMAX) set to 60. For the second set, our script finds the mean squared velocity at each energy in bins of 0.005 meV, on up to eight randomly shifted k-meshes.", "BoltzTraP2 interpolated the bands from 106 k-points that symmetry leaves distinct, and misses further points near the edges by about 1 meV. The crystal's lattice planes lie up to 16.0 Å apart, so each k-point near a band edge was put on a line of 12 across the zone, at right angles to those planes. As a check, the sums were repeated with lines of half as many, and with a Fourier series that is smoother from one line to the next, each time with other random shifts. That changes the given tables of Seebeck coefficients and conductivities by 5% or less, with a coefficient's size taken as at least 86 μV/K and at most 500. Any that it changes by over 5%, or doesn't give, is null, as is an axis's coefficient wherever its conductivity is. So is any mass or power factor that rests on one, or itself changes by over 10%, or whose best doping isn't settled.", "A Seebeck coefficient is also null where the Fermi level would lie over 0.5 eV beyond the gap, which wasn't calculated.", "The remaining notes are on the crystal's structure and ground state.", "Only estimates put some other structures of this formula higher, so one may still be lower. They rest partly on a stored DFT result in the DFT code's r²SCAN+rVV10, shifted by a fit to the scale of the DFT code's r²SCAN, and partly on a structure that a learned potential relaxed, and DFT didn't."]}, "run_times": {"this_property": ["r²SCAN+SOC single point with band energies, 6 runs (14 atoms, 98 k-points): from 8 s (bands at 5 k-points) to 66 s (bands at 65 k-points) on 16 vCPUs, summing to 2.5 min.", "Gaussian-process model of a hybrid's correction to the bands, 3 runs: 1 to 2 s each on 4 vCPUs (AMD EPYC), summing to 5 s.", "HSE06+SOC single point with band energies, 2 runs (14 atoms, 25 k-points, light settings): 4.5 min (bands at 20 k-points) and 4.6 min (bands at 16 k-points) on 16 vCPUs (AMD EPYC).", "BoltzTraP2, band interpolation and Boltzmann transport, 3 runs (14 atoms, 6 bands): from 12 s to 17 s (both of those: 106 irreducible k-points) on 4 vCPUs (AMD EPYC), summing to 43 s.", "Together these used 3.1 vCPU-hours."]}}